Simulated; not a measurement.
{"formula": "ScRh2PdB", "space_group": "P4/mmm", "property": "electric field gradients and quadrupole couplings", "method": {"name": "r²SCAN", "program": "our DFT code", "known_error": "In our tests on 74 crystals, 83 quadrupole couplings of various elements lay typically 10% from the measured ones, and within 25% four times in five, though small ones can be far off."}, "notes": ["The gradients are for atoms at rest. Vzz is the tensor's principal value of largest size. A coupling is the size of eQVzz/h, for the isotope's tabulated quadrupole moment Q (Stone, IAEA, INDC(NDS)-0833, 2021).", "The gradient at Pd is what is left of large parts that cancel. In our repeats of gradients over 0.3 × 10²¹ V/m² that passed our other checks, our DFT code's and VASP's sizes differed by over a quarter at 3 of 36 sites of Pd and 12 of 55 of Pt."], "caution": "Some of these results are doubtful; see the notes after them.", "structure": {"cell": {"a": 4.113, "c": 4.124}, "sites": [["Sc", "1a", 0, 0, 0], ["Rh", "2e", 0, 0.5, 0.5], ["Pd", "1c", 0.5, 0.5, 0], ["B", "1d", 0.5, 0.5, 0.5]], "relaxed_in": "r²SCAN", "starting_structure": "a calculated one from the Alexandria database"}, "values": {"sites": {"Sc": {"Vzz_1e21_V_per_m2": -0.75, "asymmetry": 0.0, "isotope": "45Sc", "quadrupole_coupling_size_MHz": 3.98, "highest_NQR_line_MHz": 0.854}, "Rh": {"Vzz_1e21_V_per_m2": 4.55, "asymmetry": 0.58}, "Pd": {"Vzz_1e21_V_per_m2": -4.28, "asymmetry": 0.0, "isotope": "105Pd", "quadrupole_coupling_size_MHz": 68.3, "highest_NQR_line_MHz": 20.5}, "B": {"Vzz_1e21_V_per_m2": 0.37, "asymmetry": 0.0, "Vzz_axis": "along c (towards a neighbouring Pd)", "isotope": "11B", "quadrupole_coupling_size_MHz": 0.364, "highest_NQR_line_MHz": 0.182}}}, "ground_state": {"method": "r²SCAN", "program": "our DFT code", "energy_above_hull_meV_per_atom": 7, "magnetic_order": "none"}, "notes_on_the_results": {"notes": ["By Löwdin's projections, B's p orbital along the axis of Vzz holds 0.87 electrons, and the two across it 0.88 each on average. These counts move charge from anions to cations, so they compare only between sites with like neighbours, and to about 0.03 electron. In our tests an imbalance of under 0.2 electron followed the gradient poorly.", "At Sc, Rh and Pd, a coarser mesh of k-points may change the gradient by up to a quarter, or by 0.04 × 10²¹ V/m² where it is small."]}, "run_times": {"this_property": ["Our DFT code, r²SCAN single point with electric field gradients, 2 runs (5 atoms): 14 s (2,560 k-points) and 24 s (5,488 k-points) on 4 vCPUs (AMD EPYC).", "Our DFT code, r²SCAN single point (5 atoms, 1,152 k-points): 11 s on 4 vCPUs (AMD EPYC).", "Together these used 3.3 vCPU-minutes."]}}